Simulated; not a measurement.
{"formula": "MgB2C2", "space_group": "Cmce", "property": "point defect", "of": {"defect": "Be on B's site", "site": ["B", "8f", 0, 0.0883, 0.2242]}, "method": {"name": "HSE06 supercell at one k-point, with the atoms held where r²SCAN left them after a search in PBEsol, and corrected for its size", "program": "VASP 6.6.1, with our DFT code for the band gap and the permittivities, our DFT code for the step to the valence-band top, and pydefect 0.10.1 for the correction", "known_error": "Only two deep acceptors' levels were checked, which were 0.06 and 0.13 eV deeper than measured; it binds localised holes less deeply than our study in r²SCAN, by up to 2 eV in the widest gaps. Any check of this hybrid's levels against measurement, here or in the notes, used r²SCAN's step from the supercell's highest filled level to the valence-band top. None was repeated with the hybrid's own step, which is used here. That step is calculated in our DFT code, and is taken to be the same in VASP."}, "notes": ["Only the nearest neighbours are listed, so longer bonds may be left out.", "The remaining notes are on the crystal's structure and ground state.", "The gap in r²SCAN is typically 20 to 30% too narrow, by our tests."], "caution": "Some of these results are doubtful; see the notes after them.", "structure": {"cell": {"a": 10.881, "b": 9.429, "c": 7.413}, "sites": [["Mg", "8d", 0.1523, 0, 0], ["Mg", "8f", 0, 0.221, 0.4893], ["B", "8e", 0.25, 0.0941, 0.25], ["B", "8f", 0, 0.0883, 0.2242], ["B", "16g", 0.1278, 0.1592, 0.7448], ["C", "8e", 0.25, 0.4267, 0.25], ["C", "8f", 0, 0.0795, 0.7696], ["C", "16g", 0.1245, 0.1746, 0.2238]], "relaxed_in": "r²SCAN", "starting_structure": "a calculated one from the Materials Project"}, "values": {"host_band_gap_eV": 1.89, "stable_charges": [0, -1], "further_charges_may_be_stable": true, "transition_levels": [{"charges": "0/-1", "above_valence_band_eV": null, "below_conduction_band_eV": null}]}, "ground_state": {"method": "r²SCAN", "program": "our DFT code", "energy_above_hull_meV_per_atom": 0, "magnetic_order": "none"}, "notes_on_the_results": {"notes": ["Charges from +1 to −1 were calculated, in a supercell of 120 atoms whose images lie 10.3 Å apart. There, at one mean-value k-point, away from Γ, VASP relaxed eight defect structures with PBEsol, and then, with r²SCAN, the best at each charge that the defect held. A relaxation stops, often at its first step in the second functional, once it is predicted to gain under 4 meV more in the first or 8 meV in the second, and that gain is counted. One that runs out of steps may have up to 50 meV left. The size correction (after Kumagai and Oba) uses a static permittivity of 9.4 to 14.5 by axis. Of three sites it is on the one that is lowest at a charge of −1, by 0.11 and 0.12 eV in PBEsol. Its other charges were started only there, and on another site its levels may differ.", "VASP then ran HSE06 on three of the defect's structures and on the perfect cell, with the atoms held. Those are the states that were stable in r²SCAN or might become so, and the hybrid hasn't tested any other charge. The valence-band top is the perfect cell's highest level, moved by HSE06's own step from its k-point to the true top, and the gap of 1.9 eV is HSE06's by our DFT code. The step from the perfect cell's highest filled level to the valence-band top is 0.09 eV, by two HSE06 runs in our DFT code on r²SCAN's structures: the perfect supercell at its one k-point, and the crystal's own cell on a k-mesh. Having only one k-point shifts that level, usually downwards through the exact exchange, and counting the step from it cancels that error.", "As the Fermi level rises through the gap, the defect's charge goes from 0 to −1. (0/−1) isn't settled: at a charge of 0, the study in r²SCAN, with self-interaction taken out, traps its hole, and the hybrid binds it less than that study does, and by under 0.6 eV if at all, on a structure from that study. It isn't known whether the defect can turn positive.", "Counting from the valence-band top, the study from r²SCAN's energies, in the same gap, has (0/−1) at 0.34 eV. That study's energy at a charge of 0 isn't plain r²SCAN's, whose self-interaction tends to spread a carrier. The trapped hole's energy is taken from its orbital, as calculated in the same structure without that carrier.", "At a charge of −1, it has 3 C at 1.69 Å, where B had 3 C at 1.58 Å.", "With self-interaction taken out, the study in r²SCAN traps a hole 0.34 eV from the valence-band top, at a charge of 0. Methods can differ by half an eV or more on such a carrier, even on one structure.", "These further numbers aren't settled. A state at a charge of 0 isn't counted, since a carrier is bound less than in r²SCAN with its self-interaction taken out. If it is counted, then by HSE06's own states, at 0 and −1, (0/−1) lies 0.23 eV above the valence-band top. At a charge of 0 another structure lies 0.02 eV lower, but there a carrier has a wide orbital, which in so small a cell gains too much by exchange with itself.", "No starting structure put a second hole into the first one's distortion, so a state with two may lie lower than any here, which would deepen its level or add one."]}, "run_times": {"this_property": ["Our DFT code, r²SCAN single point (40 atoms, 32 k-points): 12 s on 4 vCPUs (AMD EPYC).", "Our DFT code, HSE06 single point with band energies (40 atoms, 48 k-points, bands at 3 k-points): 4.1 min on 16 vCPUs (AMD EPYC).", "Our DFT code, r²SCAN single point with band energies (40 atoms, 48 k-points, bands at 4 k-points): 7 s on 16 vCPUs (AMD EPYC).", "Our DFT code, r²SCAN DFPT Γ-point phonons, permittivity and Born charges with their ground state (40 atoms, 72 k-points, further k-points of its own for the field's response): 3.1 min on 16 vCPUs (AMD EPYC).", "pydefect, finite-size charge corrections, 15 runs: 2 to 7 s each on 4 vCPUs (AMD EPYC), summing to 51 s.", "Our DFT code, HSE06 single point of the perfect supercell for the step to the valence-band top (120 atoms, 1 k-point): 35 s on 16 vCPUs (Intel Xeon).", "Our DFT code, HSE06 single point with band edges for the step to the valence-band top (40 atoms, 64 k-points): 70 s on 16 vCPUs (Intel Xeon).", "Its runs, timed or not, include those on the perfect crystal, and the semilocal search for the defect's structures."]}}